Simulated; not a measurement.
{"formula": "C13H20O4", "space_group": "C2", "property": "Bader charges", "method": {"name": "r²SCAN+rVV10, with Bader's analysis of the density", "program": "our DFT code", "known_error": "In our tests on over 100 crystals, our DFT code's and VASP's mean charges of an element differed by 0.01 e in the median, and by about 0.3 e at most, in perchlorates, where our DFT code's match a calculation with all the electrons."}, "notes": ["Sites are numbered by element in the order of the structure's list, and are given only where an element's atoms differ by 0.05 e or more.", "A Bader charge is not an oxidation state: in a salt it's usually smaller, and in an alloy it also counts how the atoms share the space.", "Our own script averages the atoms' charges, and gives any maximum of the density on a bond between two like atoms of a non-metal or metalloid to those atoms.", "The remaining notes are on the crystal's structure and ground state.", "In a crystal of molecules, the gap in r²SCAN+rVV10 was typically 35 to 45% narrower than by G₀W₀ in our tests."], "structure": {"cell": {"a": 9.904, "b": 8.168, "c": 15.777, "beta": 103.79}, "sites": [["C", "4c", 0.0826, 0, 0.1429], ["C", "4c", 0.1155, 0.5659, 0.8742], ["C", "4c", 0.1809, 0.9061, 0.0997], ["C", "4c", 0.1882, 0.444, 0.0214], ["C", "4c", 0.1957, 0.3578, 0.3351], ["C", "4c", 0.2015, 0.3612, 0.4964], ["C", "4c", 0.2019, 0.3635, 0.6571], ["C", "4c", 0.2106, 0.855, 0.4103], ["C", "4c", 0.213, 0.8363, 0.2511], ["C", "4c", 0.2135, 0.861, 0.5723], ["C", "4c", 0.2115, 0.3397, 0.8221], ["C", "4c", 0.2218, 0.8604, 0.7347], ["C", "4c", 0.2391, 0.5206, 0.9464], ["H", "4c", 0.1213, 0.2685, 0.6437], ["H", "4c", 0.1325, 0.5343, 0.051], ["H", "4c", 0.1222, 0.8121, 0.0575], ["H", "4c", 0.1171, 0.3425, 0.9986], ["H", "4c", 0.1237, 0.4618, 0.3259], ["H", "4c", 0.1301, 0.248, 0.3266], ["H", "4c", 0.1301, 0.2563, 0.4852], ["H", "4c", 0.1354, 0.9558, 0.3992], ["H", "4c", 0.1352, 0.4707, 0.4878], ["H", "4c", 0.1433, 0.7548, 0.5621], ["H", "4c", 0.1459, 0.9694, 0.5636], ["H", "4c", 0.1491, 0.7417, 0.4008], ["H", "4c", 0.1478, 0.4811, 0.6531], ["H", "4c", 0.1498, 0.757, 0.7275], ["H", "4c", 0.1562, 0.7205, 0.2463], ["H", "4c", 0.159, 0.9716, 0.7313], ["H", "4c", 0.1631, 0.2235, 0.8314], ["H", "4c", 0.1998, 0.129, 0.0301], ["H", "4c", 0.209, 0.3541, 0.2001], ["H", "4c", 0.2226, 0.9003, 0.9292], ["O", "4c", 0.0041, 0.0988, 0.891], ["O", "4c", 0.0327, 0.6743, 0.8744], ["O", "4c", 0.1024, 0.4635, 0.8056], ["O", "4c", 0.1078, 0.9645, 0.2283]], "relaxed_in": "r²SCAN+rVV10", "starting_structure": "a measured one from the Crystallography Open Database"}, "values": {"mean_charges_e": {"C": 0.33, "H": 0.02, "O": -1.18}, "charges_of_unlike_sites_e": {"C1": 1.66, "C2": 1.62, "C3": 0.0, "C4": -0.03, "C5": 0.04, "C6": 0.03, "C7": 0.03, "C8": 0.03, "C9": 0.42, "C10": 0.03, "C11": 0.4, "C12": -0.01, "C13": 0.04, "H1": 0.01, "H2": 0.03, "H3": 0.1, "H4": 0.03, "H5": -0.01, "H6": 0.0, "H7": -0.02, "H8": 0.0, "H9": -0.02, "H10": -0.02, "H11": -0.02, "H12": -0.01, "H13": 0.02, "H14": 0.0, "H15": 0.08, "H16": 0.0, "H17": 0.12, "H18": 0.08, "H19": 0.01, "H20": 0.05, "O1": -1.24, "O2": -1.25, "O3": -1.12, "O4": -1.12}, "mean_basin_volumes_Å3": {"C": 7.7, "H": 7.1, "O": 16.2}}, "ground_state": {"method": "r²SCAN+rVV10", "program": "our DFT code", "energy_above_hull_meV_per_atom": 120, "magnetic_order": "none"}, "notes_on_the_results": {"notes": ["The remaining notes are on the crystal's structure and ground state.", "Its volume ends 5% smaller than in the measured structure from which it began. The calculation leaves out thermal and zero-point expansion."]}, "run_times": {"this_property": ["Our DFT code, r²SCAN+rVV10 single point with Bader charges (74 atoms, 72 k-points): 51 s on 16 vCPUs (AMD EPYC)."]}}